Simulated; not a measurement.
{"formula": "Tl4PuS4", "space_group": "C2/m", "property": "Bader charges", "method": {"name": "r²SCAN+rVV10, with Bader's analysis of the density", "program": "our DFT code", "known_error": "In our tests on over 100 crystals, our DFT code's and VASP's mean charges of an element differed by 0.01 e in the median, and by about 0.3 e at most, in perchlorates, where our DFT code's match a calculation with all the electrons."}, "notes": ["A Bader charge is not an oxidation state: in a salt it's usually smaller, and in an alloy it also counts how the atoms share the space.", "Our own script averages the atoms' charges, and gives any maximum of the density on a bond between two like atoms of a non-metal or metalloid to those atoms.", "The values leave out spin–orbit coupling.", "The remaining notes are on the crystal's structure and ground state.", "A partly filled 5f shell has several states in r²SCAN, and a calculation can end in one that is up to 0.1 eV per atom above the lowest, with another gap and another ranking of the magnetic orders.", "r²SCAN puts the filled 5f levels of plutonium too high and the empty ones too low, so the real gap may be much wider than r²SCAN's.", "r²SCAN+rVV10 can choose the wrong magnetic order, or give one to a crystal that really has none."], "caution": "The crystal's structure or ground state is in some doubt; see the notes after the results.", "values": {"mean_charges_e": {"Tl": 0.54, "Pu": 1.94, "S": -1.03}, "mean_basin_volumes_Å3": {"Tl": 30.0, "Pu": 19.0, "S": 27.3}}, "structure": {"cell": {"a": 13.732, "b": 4.098, "c": 10.335, "beta": 121.5}, "sites": [["Tl", "4i", 0.1897, 0, 0.7637], ["Tl", "4i", 0.4182, 0, 0.601], ["Pu", "2a", 0, 0, 0], ["S", "4i", 0.1703, 0, 0.2896], ["S", "4i", 0.3969, 0, 0.0568]], "relaxed_in": "r²SCAN+rVV10", "starting_structure": "a calculated one from the Alexandria database"}, "ground_state": {"method": "r²SCAN+rVV10", "program": "our DFT code", "energy_above_hull_meV_per_atom": 0, "magnetic_order": "ferromagnetic", "kind_of_order_is_decided_in_this_method": false}, "notes_on_the_results": {"notes": ["The remaining notes are on the crystal's structure and ground state.", "The ground state's moments on plutonium are the spins alone, without the orbital moments that spin–orbit coupling brings. The real moments on plutonium, and their order, may be quite different, or they may vanish.", "The magnetic order is undecided, since the lowest states are too close to rank with confidence."]}, "run_times": {"this_property": ["Our DFT code, r²SCAN+rVV10 single point with Bader charges (9 atoms, 180 k-points, spin-polarised): 23 s on 16 vCPUs (AMD EPYC)."]}}